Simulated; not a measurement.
{"formula": "BaYPdSe3", "space_group": "P2_1/m", "property": "plasma frequency and Fermi velocity", "method": {"name": "r²SCAN+rVV10", "program": "The DFT code and BoltzTraP2 26.3.1", "known_error": "In our tests on 28 metals, its plasma frequencies missed the measured ones by 13% in the median and were mostly too high, most of all in the magnets Fe and FeSn, at 1.7 and 2.6 times the measured."}, "notes": ["BoltzTraP2 interpolated the bands from 462 irreducible k-points. The sums over the Fermi surface are at 300 K, without spin–orbit coupling. The plasma frequency is Drude's, unscreened. All electrons are taken to have one mean free path λ, which isn't calculated. Correlations that make electrons heavier are left out."], "caution": "Some of these results are doubtful; see the notes after them.", "structure": {"cell": {"a": 8.615, "b": 4.211, "c": 9.364, "beta": 105.82}, "sites": [["Ba", "2e", 0.1952, 0.25, 0.2398], ["Y", "2e", 0.6812, 0.25, 0.157], ["Pd", "2e", 0.0934, 0.25, 0.5698], ["Se", "2e", 0.1066, 0.25, 0.8718], ["Se", "2e", 0.5486, 0.25, 0.8378], ["Se", "2e", 0.7761, 0.25, 0.4742]], "relaxed_in": "r²SCAN+rVV10", "starting_structure": "a calculated one from the Alexandria database"}, "values": {"plasma_frequency_eV": 1.53, "rms_fermi_velocity_1e5_m_per_s": 3.32, "resistivity_times_mean_free_path_1e-16_ohm_m2": 72.7, "lowest_plasma_frequency_eV": 0.35, "highest_plasma_frequency_eV": 2.58, "resistivity_times_mean_free_path_along_best_axis_1e-16_ohm_m2": 25.6, "resistivity_times_mean_free_path_along_worst_axis_1e-16_ohm_m2": 994}, "ground_state": {"method": "r²SCAN+rVV10", "program": "dft", "energy_above_hull_meV_per_atom": 54, "magnetic_order": "none"}, "notes_on_the_results": {"notes": ["The plasma frequency is 2.58 eV along b, 0.44 along c and 0.35 normal to the bc plane, with a root mean square of 1.53. On their own k-mesh, these sums have 0.22 states per eV and atom at the Fermi level.", "The resistivity times λ is 25.6 × 10⁻¹⁶ Ω m² along b, 806 at 14° from c and 994 at 14° from the normal to the bc plane, with a harmonic mean of 72.7.", "Its free electrons move almost only along one direction. Such a metal often opens a gap by a Peierls distortion, which needs a larger cell or less symmetry than the relaxation allows."]}, "run_times": {"this_property": ["r²SCAN+rVV10 single point with band energies, 5 runs (12 atoms, 144 k-points): from 21 s (bands at 72 k-points) to 47 s (bands at 462 k-points) on 16 vCPUs (Intel Xeon), summing to 3.1 min.", "BoltzTraP2, band interpolation and Boltzmann transport, 3 runs (12 atoms, 4 bands): from 3 s (72 irreducible k-points) to 3 s (462 irreducible k-points) on 4 vCPUs (AMD EPYC), summing to 9 s.", "Together these used 50 vCPU-minutes."]}}